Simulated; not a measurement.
{"formula": "YCuO2", "space_group": "R-3m", "property": "point defect", "of": {"defect": "Zr on Y's site"}, "method": {"name": "DD-RSH-CAM supercell at one k-point, with the atoms held where r²SCAN left them after a search in PBEsol, and corrected for its size", "program": "VASP 6.6.1, with our DFT code for the band gap and the permittivities, and pydefect 0.10.1 for the correction", "known_error": "Seventeen donors' levels were 0.19 eV from measured ones on average, but the six deeper than 0.1 eV were 0.4 off and the worst 1.7."}, "notes": ["Charges from +1 to −1 were calculated, in a supercell of 64 atoms whose images lie 9.9 Å apart. There, at one mean-value k-point, away from Γ, VASP relaxed eight defect structures with PBEsol, and then, with r²SCAN, the best at each charge that the defect held. A relaxation stops, often at its first step in the second functional, once it is predicted to gain under 4 meV more in the first or 8 meV in the second, and that gain is counted. One that runs out of steps may have up to 50 meV left. The size correction (after Kumagai and Oba) uses a static permittivity of 7.7 to 11.7 by axis.", "Where Zr has a partly filled d or f shell, its levels are less sure, since its structures and spins are r²SCAN's, and a hybrid too can misplace such a shell.", "Only the nearest neighbours are listed, so longer bonds may be left out.", "The remaining notes are on the crystal's structure and ground state.", "r²SCAN binds monovalent Cu in oxides too weakly against divalent Cu and the metal, by about 0.1 eV for each Cu atom in our test against measurement. So it makes Cu₂O unstable against CuO and Cu, though the real one is stable.", "r²SCAN puts Cu's and Ag's filled d levels too high, so such a compound's gap is typically 0.8 to 1.5 eV too narrow, and can close."], "caution": "Some of these results are doubtful; see the notes after them.", "values": {"host_band_gap_eV": 4.99, "stable_charges": [1, -1], "transition_levels": [{"charges": "+1/-1", "above_valence_band_eV": 3.9, "below_conduction_band_eV": 1.1}]}, "structure": {"cell": {"a": 3.533, "c": 17}, "sites": [["Y", "3a", 0, 0, 0], ["Cu", "3b", 0, 0, 0.5], ["O", "6c", 0, 0, 0.3936]], "relaxed_in": "r²SCAN", "starting_structure": "a calculated one from the Materials Project"}, "ground_state": {"method": "r²SCAN", "program": "our DFT code", "energy_above_hull_meV_per_atom": 21, "magnetic_order": "none"}, "notes_on_the_results": {"notes": ["VASP then ran DD-RSH-CAM on three of the defect's structures and on the perfect cell, with the atoms held. Those are the states that were stable in r²SCAN or might become so, and the hybrid hasn't tested any other charge. The valence-band top is the perfect cell's highest level, moved by r²SCAN's step from its k-point to the true top, and the gap of 5.0 eV is DD-RSH-CAM's by our DFT code. DD-RSH-CAM's share of exact exchange falls from 100% at short range to 22% at long range, which is the inverse of the crystal's electronic permittivity, and is half way between at 0.4 Å. In our tests DD-RSH-CAM gives Cu₂O its measured gap, but makes those of CuCl, CuBr and CuI 0.5 to 0.8 eV too wide.", "As the Fermi level rises through the gap, the defect's charge goes from +1 to −1. (+1/−1) lies 3.90 eV above the valence-band top and 1.10 eV below the conduction-band bottom. It takes more than one electron at once (negative U), and there the charge 0 lies 0.33 eV higher.", "Counting from the valence-band top, the study from r²SCAN's energies, in HSE06's gap of 3.9 eV, has (+1/−1) at 2.86 eV. That puts (+1/−1) 1.06 eV below HSE06's conduction-band bottom.", "At a charge of +1, it has 6 O at 2.14 Å, where Y had 6 O at 2.28 Å. At a charge of −1, it has 6 O at 2.14 to 2.28 Å, where Y had 6 O at 2.28 Å, and lies 0.4 Å off the site.", "Another form of this crystal is 1 meV per atom lower, so this one may be unstable to a distortion that this supercell can't hold."]}, "run_times": {"this_property": ["Our DFT code, r²SCAN DFPT permittivity and Born charges with their ground state (4 atoms, 256 k-points, further k-points of its own for the field's response): 34 s on 4 vCPUs (AMD EPYC 7R43).", "Our DFT code, RPA@r²SCAN dielectric matrix at one q-point with its ground state (4 atoms, 16 k-points, 550 empty bands, 150 eV screening cutoff): 4 s on 4 vCPUs (AMD EPYC).", "Our DFT code, DD-RSH-CAM single point (4 atoms, 196 k-points): 12 s on 16 vCPUs (AMD EPYC).", "Our DFT code, DD-RSH-CAM's screened stand-in single point with band energies (4 atoms, 196 k-points, bands at 3 k-points): 25 s on 16 vCPUs (AMD EPYC).", "Our DFT code, r²SCAN single point (4 atoms, 196 k-points): 4 s on 4 vCPUs (AMD EPYC).", "Our DFT code, HSE06 single point with band energies, 2 runs (4 atoms, 196 k-points): 15 s (bands at 1 k-point) and 17 s (bands at 3 k-points) on 16 vCPUs (AMD EPYC).", "Our DFT code, r²SCAN single point with band energies (4 atoms, 320 k-points, bands at 4 k-points): 4 s on 4 vCPUs (AMD EPYC).", "Our DFT code, r²SCAN DFPT Γ-point phonons, permittivity and Born charges with their ground state (4 atoms, 256 k-points, further k-points of its own for the field's response): 19 s on 4 vCPUs (AMD EPYC).", "pydefect, finite-size charge corrections, 9 runs: 2 to 3 s each on 4 vCPUs (AMD EPYC), summing to 26 s.", "Its runs, timed or not, include those on the perfect crystal, and the semilocal search for the defect's structures."]}}